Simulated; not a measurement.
{"formula": "CrPdPt6", "space_group": "P4/mmm", "property": "orbital make-up of the electronic states", "method": {"name": "r²SCAN, with Löwdin's projections of the states", "program": "our DFT code", "known_error": "In our tests on 61 crystals, our DFT code and VASP agreed within 0.05 eV on a centre and 1 point on a share nine times in ten, but another choice of orbitals often changes a share by 10 to 60% of itself, and typically moves a centre by 0.1 eV, or by 0.3 for an early metal's d and 0.7 for a metal's p."}, "notes": ["Our DFT code projects the states on free atoms' orbitals, made orthogonal by Löwdin's method, and our own script averages over energy, so counts and shares are approximate.", "A shell's centre is the mean energy of the middle 80% of its filled states, over all its element's atoms, and its marks are the means around their 10% and 90% points. Its count includes its share of the bonds, so a formally empty shell has one too.", "Energies are from the Fermi level, and states are counted down to −12 eV, or −17 for Cr 3d. A shell may have gaps between its marks, so its centre is a mean and needn't be a level. Weight in a distant band can pull a mark far out, and the centre too.", "Densities of states are of both spins, and are converged to about 5%, except beside narrow peaks and in dips. Those at the Fermi level are averaged over about 0.1 eV, so beside a steep edge they take in its tail.", "The rest of the states lies in shells that aren't named, such as most elements' outer s, or in no orbital, as between the atoms. Most metals' empty p shells aren't projected on, so their neighbours' counts and shares take in part of that weight.", "These states are calculated without spin–orbit coupling, which would split Pt 5d.", "The remaining notes are on the crystal's structure and ground state.", "r²SCAN can give a metal moments that are too large, or that the real one lacks, and can choose the wrong order."], "values": {"filled_shells": {"Cr 3d": {"electrons_per_atom": 4.8, "centre_eV": -2.28, "lower_mark_eV": -5.5, "upper_mark_eV": -0.4}, "Pd 4d": {"electrons_per_atom": 9.3, "centre_eV": -2.74, "lower_mark_eV": -5.5, "upper_mark_eV": -0.6}, "Pt 5d": {"electrons_per_atom": 8.9, "centre_eV": -3.51, "lower_mark_eV": -6.0, "upper_mark_eV": -0.8}}, "states_at_the_fermi_level_per_eV_per_atom": 1.25, "mean_states_per_eV_per_atom_in_ranges_from_the_fermi_level": {"−1.5 to 0 eV": 1.22, "−0.3 to 0 eV": 1.24, "0 to 0.3 eV": 1.12, "0 to 1.5 eV": 0.56}, "shares_at_the_fermi_level_percent": {"Pt 5d": 72, "Cr 3d": 12, "Pd 4d": 10, "the rest": 6}, "states_at_the_fermi_level_per_eV_per_atom_of_its_element": {"Cr 3d": 1.21, "Pd 4d": 0.99, "Pt 5d": 1.21}}, "structure": {"cell": {"a": 3.91, "c": 7.836}, "sites": [["Cr", "1a", 0, 0, 0], ["Pd", "1b", 0, 0, 0.5], ["Pt", "1c", 0.5, 0.5, 0], ["Pt", "1d", 0.5, 0.5, 0.5], ["Pt", "4i", 0, 0.5, 0.243]], "relaxed_in": "r²SCAN", "starting_structure": "a calculated one from the Open Quantum Materials Database"}, "ground_state": {"method": "r²SCAN", "program": "our DFT code", "energy_above_hull_meV_per_atom": 0, "magnetic_order": "antiferromagnetic"}, "notes_on_the_results": {"notes": ["Within 1.5 eV of the Fermi level the density of states, per eV and atom and averaged over about 0.1 eV, is highest (1.33) at −0.05 eV. Within 1.5 eV of the Fermi level it is lowest (0.19) at the upper end of that range."]}, "run_times": {"this_property": ["Our DFT code, r²SCAN single point with density of states (16 atoms, 7×7×7 k-mesh, 13×13×13 k-mesh for the density of states, spin-polarised): 98 s on 16 vCPUs (AMD EPYC)."]}}